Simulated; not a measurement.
{"formula": "MgAl2O4", "space_group": "Fd-3m", "property": "pair of antisites", "of": {"defect": "Al and Mg on each other's sites", "charge": 0}, "method": {"name": "r²SCAN supercell, relaxed in a fixed cell", "program": "dft", "known_error": "It wasn't checked against measurement; in seven tests a larger cell changed it by up to 0.34 eV, and may change it by more where the two atoms aren't neighbours or leave their sites."}, "notes": ["Two nearby atoms of unlike elements, from among Al and Mg, were exchanged in a supercell of 112 atoms that repeats every 11.4 Å, and all atoms were relaxed in the fixed cell.", "Only the neutral defect was calculated, though in a crystal with a gap a charged one may cost less.", "The remaining notes are on the crystal's structure and ground state.", "The gap in r²SCAN is typically 20 to 30% too narrow, by our tests."], "structure": {"origin_choice": 2, "cell": {"a": 8.084}, "sites": [["Mg", "8a", 0.125, 0.125, 0.125], ["Al", "16d", 0.5, 0.5, 0.5], ["O", "32e", 0.2636, 0.2636, 0.2636]], "relaxed_in": "r²SCAN", "starting_structure": "a measured one from the Crystallography Open Database"}, "values": {"energy_to_exchange_two_nearby_atoms_eV": 0.47}, "ground_state": {"method": "r²SCAN", "program": "dft", "energy_above_hull_meV_per_atom": 0, "magnetic_order": "none"}, "notes_on_the_results": {"notes": ["The pair is Al–Mg (3.35 Å), whose exchange takes 0.47 eV.", "The mean distance to the atoms that were nearest to each site goes from 1.92 to 2.04 Å with Mg on Al's site and from 1.94 to 1.80 Å with Al on Mg's site.", "The crystal's gap in r²SCAN is 6.20 eV, and the swap leaves no level deep in it, and no free electrons or holes. Its filled levels lie up to about 0.2 eV above the valence band.", "A learned potential (PET-OMat) gave DFT its first guess, and found no other low minimum by pushing the atoms around this pair, leaving aside any in which it goes back."]}, "run_times": {"this_property": ["The learned potential PET-OMat, relaxations of a supercell with an antisite pair (112 atoms, 1 defect position): 73 s on 16 vCPUs (AMD EPYC).", "r²SCAN relaxation in a fixed cell, 2 runs (112 atoms, 2×2×2 k-mesh): 75 s (4 steps) and 87 s (5 steps) on 16 vCPUs (AMD EPYC).", "r²SCAN single point, 3 runs (112 atoms): from 24 s (16 k-points) to 87 s (2×2×2 k-mesh, spin-polarised) on 16 vCPUs (AMD EPYC), summing to 3.0 min.", "r²SCAN single point, 2 runs (14 atoms): 3 s (128 k-points) and 3 s (4×4×4 k-mesh) on 4 vCPUs (AMD EPYC).", "Together these used 1.9 vCPU-hours.", "Its runs, timed or not, include those on the perfect crystal."]}}